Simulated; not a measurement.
{"formula": "Ca4MnFe3Si10O30", "space_group": "P1", "property": "relaxed structure and formation energy", "method": {"name": "r²SCAN+U (U = 1.7 eV on Mn and 2.5 eV on Fe)", "program": "dft", "known_error": "On oxides and halides with a U in our tests, it missed measured formation enthalpies by 0.03 eV per atom and volumes by 1% on average. Its competing phases and elements may have used any of our builds. Put on one zero, their energies agreed within 0.13 meV per atom in nine of ten, but about one magnetic run in fifty ended in another state."}, "notes": ["The hull is built from a list of measured and predicted phases of these elements, in the same method. Most of those were relaxed by a learned potential and then loosely by DFT, which in a few left the potential's cell as it was.", "The energies of the metals with a U, and of O₂, F₂ and Cl₂, each have a shift that is fitted to measured formation enthalpies.", "A label such as Ca1 counts that element's sites, in the structure's order.", "Its gap is called direct or indirect in the zone of the magnetic cell, which is twice as large as the crystal's primitive cell and folds its bands.", "In our tests on oxides, the gap in r²SCAN with a U missed measured ones by 0.5 eV on average, and was about as often too wide as too narrow.", "r²SCAN+U can choose the wrong magnetic order, or give one to a crystal that really has none."], "caution": "Some of these results are doubtful; see the notes after them.", "structure": {"cell": {"a": 6.565, "b": 7.467, "c": 11.622, "alpha": 102.26, "beta": 93.08, "gamma": 93.22}, "sites": [["Ca", "1a", 0, 0, 0], ["Ca", "1a", 0.1407, 0.4849, 0.5564], ["Ca", "1a", 0.5224, 1.0293, 0.5321], ["Ca", "1a", 0.6575, 0.4945, 0.0943], ["Mn", "1a", 0.7577, 0.6651, 0.4043], ["Fe", "1a", -0.0081, 0.3054, 0.2729], ["Fe", "1a", 0.6611, 0.1976, 0.8167], ["Fe", "1a", 0.9026, 0.8491, 0.6896], ["Si", "1a", 0.0341, 0.071, 0.4914], ["Si", "1a", 0.1585, 0.2308, 0.758], ["Si", "1a", 0.1677, 0.5462, 0.0992], ["Si", "1a", 0.2442, 0.7314, 0.3579], ["Si", "1a", 0.4134, 0.7821, 0.7322], ["Si", "1a", 0.4911, 0.9586, 0.9917], ["Si", "1a", 0.5002, 0.2747, 0.3301], ["Si", "1a", 0.6263, 0.444, 0.599], ["Si", "1a", 0.7055, 0.9333, 0.2147], ["Si", "1a", 0.9483, 0.5682, 0.8777], ["O", "1a", -0.0127, 0.4119, 0.1346], ["O", "1a", 0.0462, 0.6653, 0.0113], ["O", "1a", 0.0532, 0.6047, 0.3926], ["O", "1a", 0.1001, 0.4458, 0.7879], ["O", "1a", 0.1718, 0.1856, 0.6112], ["O", "1a", 0.1939, 0.7974, 0.6629], ["O", "1a", 0.2012, 0.9478, 0.4169], ["O", "1a", 0.2515, 0.7026, 0.2181], ["O", "1a", 0.28, 0.3179, 0.2881], ["O", "1a", 0.3153, 0.0572, 0.0582], ["O", "1a", 0.344, 0.4494, 0.0325], ["O", "1a", 0.3746, 0.1883, 0.8059], ["O", "1a", 0.4049, 0.8054, 0.8719], ["O", "1a", 0.4581, 0.5661, 0.6723], ["O", "1a", 0.4647, 0.7133, 0.4268], ["O", "1a", 0.4951, 0.3278, 0.4781], ["O", "1a", 0.5554, 0.0571, 0.3048], ["O", "1a", 0.6004, 0.9124, 0.6985], ["O", "1a", 0.6107, 0.8393, 0.0802], ["O", "1a", 0.6741, 0.0905, 0.9559], ["O", "1a", 0.7003, 0.2855, 0.6605], ["O", "1a", 0.6877, 0.3947, 0.2916], ["O", "1a", 0.7585, 0.4377, 0.9002], ["O", "1a", 0.7602, 0.7566, 0.2679], ["O", "1a", 0.7978, 0.5876, 0.5631], ["O", "1a", 0.8599, 0.9345, 0.5271], ["O", "1a", 0.8898, 0.7404, 0.8224], ["O", "1a", 0.9012, 0.0596, 0.1945], ["O", "1a", 0.9697, 0.1011, 0.7899], ["O", "1a", 0.9603, 0.2324, 0.4322]], "relaxed_in": "r²SCAN+U (U = 1.7 eV on Mn and 2.5 eV on Fe)", "before_relaxation": {"source": "a calculated one from the Materials Project", "space_group": "P1", "cell": {"a": 6.705, "b": 7.516, "c": 11.857, "alpha": 103.58, "beta": 92.95, "gamma": 93.64}, "sites": [["Ca", "1a", 0, 0, 0], ["Ca", "1a", 0.1393, 0.4411, 0.5636], ["Ca", "1a", 0.5443, 0.98, 0.5268], ["Ca", "1a", 0.6828, 0.4239, 0.0961], ["Mn", "1a", 0.7735, 0.615, 0.3983], ["Fe", "1a", 0.0228, 0.2552, 0.2773], ["Fe", "1a", 0.6527, 0.1648, 0.8148], ["Fe", "1a", 0.9069, 0.8044, 0.6954], ["Si", "1a", 0.0501, 0.0183, 0.4925], ["Si", "1a", 0.1566, 0.1927, 0.7579], ["Si", "1a", 0.1849, 0.4943, 0.1001], ["Si", "1a", 0.2613, 0.6751, 0.3591], ["Si", "1a", 0.4175, 0.7458, 0.7327], ["Si", "1a", 0.4978, 0.9249, 0.9909], ["Si", "1a", 0.5252, 0.2239, 0.3314], ["Si", "1a", 0.6314, 0.4042, 0.6024], ["Si", "1a", 0.7237, 0.8845, 0.2099], ["Si", "1a", 0.9563, 0.534, 0.8822], ["O", "1a", 0.0134, 0.3457, 0.1291], ["O", "1a", 0.0703, 0.6095, 0.0132], ["O", "1a", 0.0752, 0.5419, 0.3913], ["O", "1a", 0.0959, 0.4087, 0.785], ["O", "1a", 0.1767, 0.1429, 0.6134], ["O", "1a", 0.1966, 0.7582, 0.6694], ["O", "1a", 0.2179, 0.8919, 0.423], ["O", "1a", 0.2613, 0.6508, 0.2201], ["O", "1a", 0.3075, 0.2563, 0.284], ["O", "1a", 0.3153, 0.0211, 0.0529], ["O", "1a", 0.3683, 0.3983, 0.0389], ["O", "1a", 0.3689, 0.1591, 0.8111], ["O", "1a", 0.4209, 0.7671, 0.8713], ["O", "1a", 0.459, 0.5282, 0.6688], ["O", "1a", 0.4804, 0.6615, 0.4242], ["O", "1a", 0.5171, 0.2829, 0.4775], ["O", "1a", 0.5816, 0.0059, 0.3078], ["O", "1a", 0.6041, 0.8779, 0.7008], ["O", "1a", 0.612, 0.8107, 0.0779], ["O", "1a", 0.6698, 0.0719, 0.9604], ["O", "1a", 0.6884, 0.2424, 0.6638], ["O", "1a", 0.7121, 0.3415, 0.2915], ["O", "1a", 0.763, 0.4052, 0.9016], ["O", "1a", 0.7774, 0.7017, 0.2518], ["O", "1a", 0.8141, 0.5459, 0.5795], ["O", "1a", 0.8728, 0.8846, 0.5271], ["O", "1a", 0.9063, 0.7163, 0.8369], ["O", "1a", 0.917, 0.0143, 0.191], ["O", "1a", 0.9675, 0.0656, 0.7904], ["O", "1a", 0.9864, 0.1781, 0.4305]]}}, "values": {"formation_energy_eV_per_atom": -2.896, "energy_above_hull_meV_per_atom": 59, "band_gap_eV": 0.82, "gap_is_direct": true, "least_direct_gap_eV": 0.82, "density_g_per_cm3": 3.42, "volume_Å3_per_atom": 11.55, "magnetic_order": "antiferromagnetic", "kind_of_order_is_decided_in_this_method": true, "net_moment_μB_per_formula_unit": 0.0, "dimensions_of_bonding": 3, "is_polar": true, "nearest_neighbours_Å": {"Si–O": 1.55, "Mn–O": 1.86, "Fe–O": 1.87, "Ca–O": 2.13}, "neighbours": {"Ca1 and Ca4": "6 O at 2.13 to 2.71 Å [distorted CaO₆ trigonal prism; more O from 3.04 Å]", "Ca2": "8 O (6 at 2.33 to 2.47 and 2 at 2.77 to 2.79 Å) [2 more O at 3.28 to 3.30 Å]", "Ca3": "8 O at 2.33 to 2.75 Å [2 more O at 3.32 to 3.37 Å]", "Mn": "6 O at 1.86 to 2.25 Å [MnO₆ octahedron, uneven bonds, angles 78 to 99°]", "Fe1, Fe2 and Fe3": "6 O at 1.87 to 2.37 Å [FeO₆ octahedron, uneven bonds, angles 76 to 108°]", "Si1, Si2, Si3, Si4, Si5, Si6, Si7, Si8, Si9 and Si10": "4 O at 1.55 to 1.69 Å [SiO₄ tetrahedron, angles 100 to 119°]", "O1, O6, O20, O21, O23, O27, O28 and O30": "1 Si at 1.59 to 1.64 Å, 1 Fe at 1.89 to 2.08 Å (Si–O–Fe 125 to 146°) and 1 Ca at 2.33 to 2.55 Å", "O2, O4, O17 and O19": "2 Si at 1.64 to 1.69 Å (122 to 136° apart) and 1 Ca at 2.56 to 2.79 Å", "O3, O22, O25 and O26": "1 Si at 1.62 to 1.65 Å, 1 Mn at 2.02 to 2.25 Å, 1 Ca at 2.33 to 2.56 Å and 1 Fe at 2.13 to 2.37 Å", "O5": "2 Si at 1.66 and 1.68 Å (139° apart) and 2 Ca at 2.47 and 2.75 Å", "O7 and O14": "2 Si at 1.63 to 1.66 Å (141 to 142° apart) and 1 Ca at 2.39 to 2.41 Å", "O8 and O13": "2 Si at 1.60 to 1.65 Å (137 to 138° apart)", "O9 and O12": "1 Si at 1.57 Å and 1 Fe at 1.87 to 1.89 Å (Si–O–Fe 156 to 158°)", "O10 and O11": "1 Si at 1.55 to 1.56 Å and 1 Ca at 2.13 Å", "O15 and O24": "1 Si at 1.62 to 1.64 Å, 1 Mn at 1.86 to 2.00 Å (Si–O–Mn 143 to 144°) and 1 Ca at 2.42 to 2.53 Å", "O16": "2 Si at 1.65 and 1.68 Å (142° apart) and 2 Ca at 2.45 and 2.77 Å", "O18": "1 Si at 1.64 Å, 2 Fe at 2.07 and 2.28 Å and 1 Ca at 2.33 Å", "O29": "1 Si at 1.64 Å, 2 Fe at 2.00 and 2.20 Å and 1 Ca at 2.71 Å"}, "shortest_distances_of_other_pairs_Å": {"Si–Si": 2.92, "Ca–Si": 3.05, "Fe–Si": 3.15, "Mn–Si": 3.2, "Fe–Fe": 3.25, "Mn–Fe": 3.3, "Ca–Mn": 3.32, "Ca–Fe": 3.34}, "lowest_mixture_of_other_formulas": [{"formula": "Ca3Fe2Si3O12", "space_group": "Ia-3d", "share_of_atoms": 0.532, "formation_energy_eV_per_atom": -2.969, "structure_is_from": "the Materials Project"}, {"formula": "SiO2", "space_group": "P3_221", "share_of_atoms": 0.375, "formation_energy_eV_per_atom": -3.12, "structure_is_from": "the Materials Project"}, {"formula": "CaMn6SiO12", "space_group": "I4_1/acd", "share_of_atoms": 0.069, "formation_energy_eV_per_atom": -2.376, "structure_is_from": "the Materials Project"}, {"formula": "Fe2O3", "space_group": "R-3c", "share_of_atoms": 0.023, "formation_energy_eV_per_atom": -1.703, "structure_is_from": "the Materials Project"}], "energy_above_that_mixture_meV_per_atom": 59}, "notes_on_the_results": {"notes": ["DFT reaches this structure both by itself and after a learned potential has taken the relaxation's first steps. No distortion of lower symmetry was looked for, except any that an order of spins or orbitals brings, so the crystal may be unstable against one.", "The crystal's relaxation moved far from the starting structure.", "Through its 6 O, Ca1 shares edges with 2 Fe and 1 Si, and corners with 1 Fe and 5 Si. Through their 8 O, Ca2 and Ca3 each share edges with 1 Ca, 1 Mn, 2 Fe and 4 Si, and corners with 4 Si. Through its 6 O, Ca4 shares edges with 1 Mn, 1 Fe and 1 Si, and corners with 1 Fe and 5 Si. Through its 6 O, Mn shares edges with 3 Ca and 2 Fe, and corners with 6 Si. Through its 6 O, Fe1 shares edges with 2 Ca and 1 Mn, and corners with 1 Ca and 6 Si. Through its 6 O, Fe2 shares edges with 2 Ca and 1 Fe, and corners with 1 Ca and 6 Si. Through its 6 O, Fe3 shares edges with 3 Ca, 1 Mn and 1 Fe, and corners with 6 Si. Through its 4 O, each Si shares edges with 0 to 2 Ca, and corners with 1 to 3 Ca, 0 to 2 Mn, 1 to 3 Fe and 2 Si (Si–O–Si 122 to 142°).", "The formation energy is relative to fcc Ca, Mn's fitted energy, Fe's fitted energy, diamond Si and O₂'s fitted energy.", "No other structure of this formula was found to lie lower.", "Occupations of the d shells' natural orbitals, out of 1 for each spin, with U = 2.5 eV on Fe and 1.7 eV on Mn: Mn, majority 1.00 × 2, 0.99 × 2, 0.43 and minority 0.22, 0.14, 0.08, 0.06, 0.05; Fe1, majority 1.00 × 3, 0.99 × 2 and minority 0.24, 0.21, 0.11, 0.10, 0.09; Fe2, majority 1.00 × 3, 0.99 × 2 and minority 0.24, 0.21, 0.11, 0.10, 0.09; Fe3, majority 1.00 × 3, 0.99 × 2 and minority 0.25, 0.22, 0.10, 0.09, 0.07.", "The electrons with a U may settle in several states, and this is the lowest that a search found in this cell."]}, "run_times": {"relaxation_and_ground_state": ["The learned potential PET-OMat, first guess at the structure, which DFT may not use (48 atoms): 35 s on 4 vCPUs (AMD EPYC).", "r²SCAN+U single point, 51 runs (spin-polarised): from 30 s (96 atoms, 8 k-points, light settings) to 5.2 min (96 atoms, 48 k-points) on 16 vCPUs, summing to 87 min.", "r²SCAN+U search for the lowest filling of the orbitals, 3 runs (spin-polarised, light settings): from 63 s (96 atoms, 4 k-points) to 2.7 min (48 atoms, 6 k-points) on 16 vCPUs (AMD EPYC), summing to 6.4 min.", "r²SCAN+U relaxation, 2 runs (48 atoms, spin-polarised): 2.4 min (32 k-points, 7 steps) and 6.9 min (72 k-points, 12 steps) on 16 vCPUs (AMD EPYC).", "r²SCAN+U single point with band energies, 2 runs (96 atoms, 48 k-points, spin-polarised): 5.9 min (bands at 31 k-points) and 9.1 min (bands at 84 k-points) on 16 vCPUs (AMD EPYC).", "Together these used 31 vCPU-hours."]}}